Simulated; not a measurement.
{"formula": "Ba3(PO4)2", "space_group": "R-3m", "property": "point defect", "of": {"defect": "Na on Ba's site", "site": ["Ba", "6c", 0, 0, 0.2088]}, "method": {"name": "HSE06 supercell at one k-point, with the atoms held where r²SCAN left them after a search in PBEsol, and corrected for its size", "program": "VASP 6.6.1, with our DFT code for the band gap and the permittivities, and pydefect 0.10.1 for the correction", "known_error": "Only two deep acceptors' levels were checked, which were 0.06 and 0.13 eV deeper than measured; it binds localised holes less deeply than our study in r²SCAN, by up to 2 eV in the widest gaps."}, "notes": ["This Na has no valence electron left to give once the defect's charge is −1, so at +1 the further holes are on the host's atoms. Only the nearest neighbours are listed, so longer bonds may be left out.", "The remaining notes are on the crystal's structure and ground state.", "The gap in r²SCAN is typically 20 to 30% too narrow, by our tests."], "caution": "Some of these results are doubtful; see the notes after them.", "structure": {"cell": {"a": 5.613, "c": 21.063}, "sites": [["Ba", "3a", 0, 0, 0], ["Ba", "6c", 0, 0, 0.2088], ["P", "6c", 0, 0, 0.4075], ["O", "6c", 0, 0, 0.3345], ["O", "18h", 0.1501, 0.8499, 0.5674]], "relaxed_in": "r²SCAN", "starting_structure": "a measured one from the Crystallography Open Database"}, "values": {"host_band_gap_eV": 7.0, "stable_charges": null, "transition_levels": [{"charges": "+1/-1", "above_valence_band_eV": null, "below_conduction_band_eV": null}]}, "ground_state": {"method": "r²SCAN", "program": "our DFT code", "energy_above_hull_meV_per_atom": 0, "magnetic_order": "none"}, "notes_on_the_results": {"notes": ["Charges from +3 to −1 were calculated, in a supercell of 52 atoms whose images lie 9.6 Å apart. There, at one mean-value k-point, away from Γ, VASP relaxed 17 defect structures with PBEsol, and then, with r²SCAN, the best at each charge that the defect held. A relaxation stops, often at its first step in the second functional, once it is predicted to gain under 4 meV more in the first or 8 meV in the second, and that gain is counted. One that runs out of steps may have up to 50 meV left. The size correction (after Kumagai and Oba) uses a static permittivity of 9.8 to 15.7 by axis. Of two sites it is on the one that is lowest at a charge of −1, by 0.52 eV in PBEsol. Its other charges were started only there, and on another site its levels may differ.", "VASP then ran HSE06 on three of the defect's structures and on the perfect cell, with the atoms held. Those are the states that were stable in r²SCAN or might become so, and the hybrid hasn't tested any other charge. The valence-band top is the perfect cell's highest level, moved by r²SCAN's step from its k-point to the true top, and the gap of 7.0 eV is HSE06's by our DFT code.", "As the Fermi level rises through the gap, the defect's charge seems to go from +1 to −1. (+1/−1) isn't settled: at a charge of 0, the study in r²SCAN, with self-interaction taken out, traps its hole, and the hybrid binds it less than that study does, and by under 0.6 eV if at all, on a structure from that study. Whatever that state's energy, the charges +1 and −1 cross 0.72 eV above the valence-band top and 6.28 eV below the conduction-band bottom, so the acceptor level is at least that deep. The charge of +1 may not be stable at all, since the state at a charge of 0 may lie lower.", "Counting from the valence-band top, the study from r²SCAN's energies, in the same gap, has (+1/0) unsettled at 0.11 eV; (0/−1) at 1.24 eV. That study's energy at a charge of 0 isn't plain r²SCAN's, whose self-interaction tends to spread a carrier. The trapped hole's energy is taken from its orbital, as calculated in the same structure without that carrier.", "At a charge of −1, it has 7 O at 2.24 to 3.05 Å, where Ba had 10 O at 2.65 to 2.92 Å (of which 3 O are now 3.28 to 3.52 Å away), and lies 0.6 Å off the site. At a charge of +1, it has 7 O at 2.48 to 2.97 Å and 1 P at 3.02 Å, where Ba had 10 O at 2.65 to 2.92 Å (of which 3 O are now 3.13 to 3.40 Å away), and lies 0.4 Å off the site, and 3 O atoms have moved 0.7 to 0.9 Å off their sites, and two O have formed a bond of 1.54 Å.", "At a charge of +1, HSE06 leaves a force of 1.2 eV/Å, net of any in the perfect cell, on an atom, so that state might gain up to some tenths of an eV by relaxing. With self-interaction taken out, the study in r²SCAN traps a hole 1.24 eV from the valence-band top, at a charge of 0. Methods can differ by half an eV or more on such a carrier, even on one structure.", "These further numbers aren't settled. A state at a charge of 0 isn't counted, since a carrier is bound less than in r²SCAN with its self-interaction taken out. If it is counted, then by HSE06's own states, at +1, 0 and −1, the metastable (0/−1) lies 0.48 eV above the valence-band top.", "HSE06 often makes so wide a gap too narrow, by a few tenths of an eV or, in the widest, by over 2 eV, so levels may lie further from one edge or both than is given, and one just inside the true gap may be missed."]}, "run_times": {"this_property": ["Our DFT code, r²SCAN single point (13 atoms, 4×4×4 k-mesh): 9 s on 4 vCPUs (AMD EPYC).", "Our DFT code, HSE06 single point with band energies (13 atoms, 36 k-points, bands at 4 k-points): 43 s on 16 vCPUs (AMD EPYC).", "Our DFT code, r²SCAN single point with band energies (13 atoms, 108 k-points, bands at 4 k-points): 7 s on 4 vCPUs (AMD EPYC).", "Our DFT code, r²SCAN DFPT Γ-point phonons, permittivity and Born charges with their ground state (13 atoms, 4×4×4 k-mesh, further k-points of its own for the field's response): 19 s on 16 vCPUs (AMD EPYC).", "pydefect, finite-size charge corrections, 31 runs: 2 to 3 s each on 4 vCPUs (AMD EPYC), summing to 78 s.", "Its runs, timed or not, include those on the perfect crystal, and the semilocal search for the defect's structures."]}}